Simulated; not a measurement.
{"formula": "Ag2HgGeS4", "space_group": "I-42m", "property": "self-trapping of a carrier as a small polaron", "of": {"carrier": "electron"}, "method": {"name": "r²SCAN supercell at one k-point, searched from several distortions in PBEsol, with the carrier's self-interaction avoided by taking its energy from an orbital of the distorted, neutral cell and its forces from a run with a twentieth of it", "program": "VASP 6.6.1, with our DFT code for the permittivities", "known_error": "In 34 cases in oxides and halides, of which only three were free holes, it agreed with measurement on whether a carrier traps itself."}, "notes": ["A starting distortion around a single atom was calculated for Hg and Ge, and for no other element.", "The values leave out spin–orbit coupling.", "The remaining notes are on the crystal's structure and ground state.", "r²SCAN puts Cu's and Ag's filled d levels too high, so such a compound's gap is typically 0.6 to 1.1 eV too narrow, and can close."], "values": {"trapping_energy_eV": 0.0}, "structure": {"cell": {"a": 5.627, "c": 11.701}, "sites": [["Ag", "4d", 0, 0.5, 0.25], ["Hg", "2a", 0, 0, 0], ["Ge", "2b", 0, 0, 0.5], ["S", "8i", 0.2232, 0.2232, 0.3837]], "relaxed_in": "r²SCAN", "starting_structure": "a calculated one from the Alexandria database"}, "ground_state": {"method": "r²SCAN", "program": "our DFT code", "energy_above_hull_meV_per_atom": 11, "magnetic_order": "none"}, "notes_on_the_results": {"notes": ["The supercell has 48 atoms, and its images lie 10.6 Å apart. In that cell, at one mean-value k-point, away from Γ, VASP relaxed two starting distortions with PBEsol, in which none bound the electron, and then the likeliest of them with r²SCAN. In r²SCAN, at that k-point, the undistorted cell's lowest empty orbital is 51% on S, 22% on Hg, 14% on Ag and 13% on Ge, counting only what lies within spheres about the atoms, which would miss much of it if it is s-like.", "No self-trapped electron was found. From the likeliest starting structure it spread too far to count as localised in both functionals, even when the forces that it exerts on the atoms were artificially increased. So the trapping energy is given as 0. A large polaron, wider than the cell, isn't ruled out.", "The remaining notes are on the crystal's structure and ground state.", "The crystal lies 11 meV per atom above another structure of this formula, one from the Materials Project in space group Pc."]}, "run_times": {"this_property": ["Our DFT code, r²SCAN DFPT permittivity and Born charges with their ground state (8 atoms, 75 k-points): 4.5 min on 4 vCPUs (AMD EPYC).", "Our DFT code, r²SCAN DFPT Γ-point phonons with their ground state (8 atoms, 75 k-points): 8.2 min on 16 vCPUs (AMD EPYC).", "pydefect, finite-size charge corrections: 2 s on 4 vCPUs (AMD EPYC)."]}}